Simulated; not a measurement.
{"fragment": "CH2", "formula": "CH2", "covered_by": "hfac*, 2 in the cell, or 1.3 a nm²", "abbreviations": {"hfac": "hexafluoroacetylacetonate, C5HO2F6"}, "face": "Ru(0001)", "about": "Part of a network of reactions for the thermal atomic layer deposition of Ru on itself. The slab was cut from the crystal at rev-vdW-DF2's lattice (a = 2.711, c = 4.276 Å), and is 6.4 Å thick, with its lowest 50% of atoms held. In rev-vdW-DF2's tests of this slab with Cl, CO and an adatom, a finer k-mesh than the energies' moved an energy of adsorption by up to 0.01 eV (0.5%), a wider cell (where the site was the same) by 0.01 eV (0.6%), and more held layers by 0.07 eV (3.3%), where the percentages are of those energies' mean size.", "method": "Plane-wave PAW DFT in our DFT code. rev-vdW-DF2 made the structures and vibrations, from starts that learned potentials proposed, and r²SCAN+rVV10, optB88-vdW and RPBE are single points on those structures. optB88-vdW is close kin to rev-vdW-DF2, so their agreement shows little. RPBE has no dispersion, so it binds large fragments too weakly, to the slab and to each other. A star marks what is adsorbed. Energies are electronic, with no zero-point energy unless they say so. PET-MAD ran with D3 dispersion. The slab is Ru100, with its lowest 50 atoms held, in a cell of 1.59 nm² by 25 Å, with a dipole correction. Its k-mesh is 2×2 shifted for structures and 3×3 shifted for energies, which are extrapolated from a Gaussian smearing of 0.2 eV. Each energy had a search for lower electronic states. rev-vdW-DF2's also tested for a magnet, and the other methods have spin only where it found one. In a bond or a structure the slab's atoms are marked (s) and the layer's (l), and z is from the slab's highest atom under the layer alone. Atoms count as bonded within 1.22 times the sum of their covalent radii plus 0.1 Å, and hollows of different stacking aren't told apart. Wavenumbers are with the slab held still, so by the reduced mass the stretch of a bond to one of its atoms is too low, by up to about half where that atom is much the lighter. The layer is held still too, so the stretch of a heavy atom's bond to one of its light atoms can be several times too low. The layer's copies are spectators, and whatever the equation names is added to them. Every structure has that same count, which stay whole on the slab but are arranged anew, and its energy is taken against the layer alone, as its own search arranged it, which needn't be the lowest way. What is added can squeeze the spectators into the rest of a small cell, which can cost more than on a wide face at this coverage. Only a metal atom that is added, bare or in a complex, may bond to spectators, and not if one of its ligands is their like. Any other bond to one counts as another species, and so as another step. Whether such a layer would form, or last at a process's temperature, isn't tested here.", "the_layer_alone_in_rev-vdW-DF2": {"copies_by_their_bonds": {"C to 1 Ru (×2); C to 2 Ru; O to 2 Ru (×2)": 2}}, "known_errors": ["Against 9 binding energies of H, O and small molecules on Ru, Rh and Ir, derived from measurements, the mean absolute error was 0.33 eV (29% of the mean size) in rev-vdW-DF2, 0.49 (43%) in r²SCAN+rVV10, 0.33 (29%) in optB88-vdW and 0.29 (25%) in RPBE. In rev-vdW-DF2, all of them were too strong. RPBE's error is mostly that of NH₃ and two alkanes, which it binds too weakly or not at all. In rev-vdW-DF2, 7 differences between them of over 0.2 eV (0.61 on average) were 25% off, and 100% had the right sign. So rev-vdW-DF2 missed our pass mark (0.2 eV and 25%, with differences under 50% off and 85% right in sign). Trends between faces are barely tested. No measured case had a halogen, a precursor or a large ligand, or was on Mo or a compound.", "That check is of clean faces. Among spectators only two values were checked, water's binding among O on Ru and CO's barrier to burning among O on Rh (with 0.44 of a layer, against the measured 0.5), and the mean absolute error was 0.18 eV (20% of the mean size) in rev-vdW-DF2, 0.33 (37%) in r²SCAN+rVV10, 0.18 (21%) in optB88-vdW and 0.27 (30%) in RPBE. These are too few for a pass.", "A lower arrangement may exist. A fragment that is no step's reactant has seldom had such a start.", "Of 161 random states and tops on covered faces, a search twice as long from another seed found one lower by over 0.1 eV for 29 (18%), by 1.12 eV at most, and only a higher one for 25. It found one for 1 of the 2 that had none.", "In 14 random cases with no spin in the narrower cells, VASP's r²SCAN+rVV10 gave the saddles' heights over their two ends within 0.008 eV of this program's on average (1.0% of their mean size), and 0.04 eV at worst."], "search": "The learned potential PET-MAD relaxed 73 starts, and then 48 changes to the lowest. Some were set aside, as it bonded to a spectator (3 starts); it broke up (1 start); a spectator broke up (1 start). Another learned potential relaxed the lowest again. DFT relaxed 4 of the proposed structures.", "reaction": "CH4(g) → CH2* + H2(g)", "its_energy_eV": {"covered": {"rev-vdW-DF2": 0.35, "r²SCAN+rVV10": 0.34, "optB88-vdW": 0.44, "RPBE": 0.88, "range": "0.54 eV, 107% of their mean size (0.10 eV without RPBE)", "signs": "agree"}, "clean": {"rev-vdW-DF2": 0.4, "r²SCAN+rVV10": 0.37, "optB88-vdW": 0.51, "RPBE": 0.94}}, "rise_from_the_clean_face_eV": {"rev-vdW-DF2": -0.05, "r²SCAN+rVV10": -0.03, "optB88-vdW": -0.06, "RPBE": -0.06, "range": "0.03 eV, of values near zero (0.03 eV without RPBE)", "signs": "too near zero to tell"}, "in_rev-vdW-DF2": {"bonded": "C to 3 Ru; H to 1 Ru", "bonded_on_the_clean_face": "C to 3 Ru; H to 1 Ru", "bonds_to_the_slab_Å": {"C1–Ru(s)": [2.07, 2.07, 2.14], "H2–Ru(s)": [1.81]}, "own_bonds_Å": {"C1–H2": 1.22, "C1–H3": 1.1}, "bader_charge_e": -0.43, "bader_charges_e": {"C1": -0.53, "H2": -0.0, "H3": 0.1}, "work_function_eV": {"the_layer_alone": 5.59, "with_it": 5.48}, "wavenumbers_cm-1": "324 358 402 506 652 662 1501 1898 2945", "to_the_nearest_spectators_Å": ["H2–F(l) 4.04", "C1–F(l) 4.08"], "structure_Å": "C1 0.00 0.00 1.28; H2 1.00 -0.58 1.67; H3 -0.42 0.23 2.28; Ru(s) -1.35 -0.84 -0.04; Ru(s) 1.43 -0.82 -0.08; Ru(s) 0.05 1.60 -0.02; F(l) 4.91 -0.89 2.64; F(l) -2.01 -3.31 2.55"}, "notes": ["Some of the clean face's values are from a cell of another width."], "run_times": ["a search for a fragment's layers with the learned potential PET-MAD (212 atoms): 6,185 s on 16 vCPUs (AMD EPYC).", "anneals by molecular dynamics, and relaxations with a learned potential, and not DFT (128 atoms): 89 s on one shared H100.", "relaxations with a learned potential, and not DFT, 2 runs (128 to 131 atoms): 2 s each on one shared H100.", "rev-vdW-DF2 relaxation of a slab in our DFT code, 8 runs (128 to 131 atoms): 169 to 399 s each on 16 vCPUs (AMD EPYC, Intel Xeon).", "a run of our DFT code that needed more memory (128 atoms): 363 s on 16 vCPUs (AMD EPYC).", "rev-vdW-DF2 single point on a slab in our DFT code, with a search for lower electronic states (128 atoms): 447 s on 32 vCPUs (AMD EPYC).", "a search for a fragment's poses with the learned potential PET-MAD (103 atoms): 221 s on 16 vCPUs (Intel Xeon).", "a search for a fragment's poses among spectators with the learned potential PET-MAD (131 atoms): 341 s on 16 vCPUs (AMD EPYC).", "rev-vdW-DF2 single point on a slab in our DFT code, with a search for lower electronic states, 3 runs (128 to 131 atoms): 69 to 1,319 s each on 16 vCPUs (AMD EPYC, Intel Xeon).", "r²SCAN+rVV10 single point on a slab in our DFT code, with a search for lower electronic states, 2 runs (128 to 131 atoms): 361 to 574 s each on 16 vCPUs (AMD EPYC, Intel Xeon).", "optB88-vdW single point on a slab in our DFT code, with a search for lower electronic states, 2 runs (128 to 131 atoms): 141 to 151 s each on 16 vCPUs (AMD EPYC).", "RPBE single point on a slab in our DFT code, with a search for lower electronic states, 2 runs (128 to 131 atoms): 119 to 123 s each on 16 vCPUs (AMD EPYC).", "rev-vdW-DF2 force constants of an adsorbate by finite differences in our DFT code (131 atoms): 1,089 s on 16 vCPUs (Intel Xeon)."]}